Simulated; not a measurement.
{"formula": "CuSbTeO6", "space_group": "P-31c", "property": "dielectric response", "method": {"name": "PBEsol+U (U = 7 eV on Cu) perturbation theory, at 0 K", "program": "dft", "known_error": "In our tests of PBEsol on magnetic insulators, nearly all with a U, the electronic permittivity was typically 17% above the measured one (17 crystals, whose mean errors ran from 5 to 40%), and the static one typically 15% off, mostly too high, and at worst by about 43% (19, many measured at room temperature)."}, "notes": ["HSE06, or a U, can also open a gap in a crystal that is really a metal, and an insulator's response then doesn't apply to it.", "The indices and the reflectance, at normal incidence, hold well below the gap and above the vibrations, and the polarisability is by Clausius and Mossotti's relation. A single permittivity is a mean over directions, and the single index and the reflectance follow from the mean electronic permittivity. The principal indices are listed lowest first, and the birefringence is their spread.", "Tensors have x along a and y in the plane of a and b, and a Born tensor is that of the atom at its site's listed position, with a row for each direction of the field.", "The listed frequencies are harmonic, at Γ and transverse, with each degenerate set given once. Stability away from Γ wasn't calculated.", "The remaining notes are on the crystal's structure and ground state.", "r²SCAN binds monovalent Cu in oxides too weakly against divalent Cu and the metal, by about 0.1 eV for each Cu atom in our test against measurement. So it makes Cu₂O unstable against CuO and Cu, though the real one is stable.", "Without a U, r²SCAN can turn an insulating oxide or halide with moments into a metal.", "r²SCAN can give a metal moments that are too large, or that the real one lacks, and can choose the wrong order."], "caution": "Some of these results are doubtful; see the notes after them.", "values": {"static_permittivity": 16.1, "electronic_permittivity": 4.67, "ionic_permittivity": 11.4, "refractive_index": 2.16, "principal_refractive_indices": [2.011, 2.231, 2.231], "birefringence": 0.22, "reflectance_below_the_gap": 0.135, "electronic_polarisability_Å3_per_formula_unit": 14.7, "static_permittivity_tensor": [[16.0, 0, 0], [0, 16.0, 0], [0, 0, 16.2]], "electronic_permittivity_tensor": [[4.98, 0, 0], [0, 4.98, 0], [0, 0, 4.05]], "born_charges_e": [{"site": "Cu", "mean": 1.51, "tensor": [[1.45, 0.03, 0], [-0.03, 1.45, 0], [0, 0, 1.64]]}, {"site": "Sb", "mean": 4.34, "tensor": [[5.15, 0, 0], [0, 5.15, 0], [0, 0, 2.73]]}, {"site": "Te", "mean": 4.67, "tensor": [[5.45, 0, 0], [0, 5.45, 0], [0, 0, 3.09]]}, {"site": "O", "mean": -1.75, "tensor": [[-2.27, -0.51, 0.1], [-0.55, -1.75, -0.27], [0.11, -0.32, -1.24]]}], "infrared_active_frequencies_cm-1": [55, 56, 59, 135, 198, 243, 292, 313, 490, 514, 552, 560, 584, 629], "permittivity_that_each_adds": [3.7, 0.02, 3.83, 0.01, 0.02, 0.02, 1.47, 0.28, 0.23, 1.4, 0.1, 0.2, 0.12, 0.01], "other_optical_frequencies_cm-1": [22, 92, 93, 122, 229, 263, 297, 304, 314, 322, 491, 522, 538, 563, 594, 604, 623, 633, 639, 652], "highest_polar_longitudinal_frequency_cm-1": 657}, "structure": {"cell": {"a": 5.221, "c": 9.278}, "sites": [["Cu", "2b", 0, 0, 0], ["Sb", "2c", "1/3", "2/3", 0.25], ["Te", "2d", "2/3", "1/3", 0.25], ["O", "12i", 0.0069, 0.3632, 0.6347]], "relaxed_in": "r²SCAN", "starting_structure": "a calculated one from the Alexandria database"}, "ground_state": {"method": "r²SCAN", "program": "dft", "energy_above_hull_meV_per_atom": 121, "magnetic_order": "ferromagnetic", "kind_of_order_is_decided_in_this_method": false}, "notes_on_the_results": {"notes": ["In r²SCAN the gap is under 0.3 eV, so the crystal was relaxed again in PBEsol+U, with a U of 7 eV on Cu. These results are for that crystal, and the structure that is given is the one from which it began. The new cell is 2.5% larger, and its gap on the k-mesh is 0.62 eV.", "The least direct gap is only 0.62 eV in PBEsol+U, whose gaps are usually too narrow, so the electronic permittivity and the figures that grow with it may be too large. In our tests r²SCAN's ε∞ was 7% above measurement in GaAs, but 29% in Cu₂O, whose band edge has d states.", "Of the 11.4 that the ions add to the mean permittivity, 3.83 comes from the vibration at 59 cm⁻¹ (kinetic energy 84% Cu), 3.70 from that at 55 cm⁻¹ (84% Cu) and 1.47 from that at 292 cm⁻¹ (67% O and 32% Sb). The polar vibrations' mean frequency, weighted by what each adds and taken over inverse squares, is 70 cm⁻¹.", "The lowest optical vibration's kinetic energy is 37% Te, 36% Sb and 28% O, and the highest one's 77% O and 15% Te.", "The crystal has no gap in r²SCAN, and a separate run found one of 0.13 eV in HSE06. That gap is without spin–orbit coupling, which could narrow or close it.", "With so narrow a gap the electronic permittivity can be far off.", "The structure's symmetry forbids piezoelectricity.", "The remaining notes are on the crystal's structure and ground state.", "The magnetic order is undecided, since the lowest states are too close to rank with confidence."]}, "run_times": {"this_property": ["PBEsol+U single point, 3 runs (18 atoms): from 9 s (48 k-points, spin-polarised) to 15 s (192 k-points) on 4 vCPUs (Intel Xeon), summing to 38 s.", "PBEsol+U relaxation (18 atoms, 144 k-points, 7 steps): 10 s on 16 vCPUs (Intel Xeon).", "PBEsol+U single point with band energies (18 atoms, 196 k-points, bands at 73 k-points): 14 s on 16 vCPUs (Intel Xeon).", "PBEsol+U single point with band energies, 2 runs (18 atoms, 196 k-points): 17 s (bands at 24 k-points) and 21 s (bands at 39 k-points) on 4 vCPUs (Intel Xeon).", "PBEsol+U DFPT Γ-point phonons, permittivity and Born charges with their ground state (18 atoms, 196 k-points, further k-points of its own for the field's response): 2.0 min on 16 vCPUs (Intel Xeon).", "PBEsol+U DFPT Γ-point phonons with their ground state (18 atoms, 1,008 k-points): 4.5 min on 16 vCPUs (Intel Xeon).", "Together these used 1.9 vCPU-hours."]}}